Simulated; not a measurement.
{"formula": "Ag3AlS3", "space_group": "P2_1/c", "property": "Bader charges", "method": {"name": "r²SCAN, with Bader's analysis of the density", "program": "our DFT code", "known_error": "In our tests on over 100 crystals, our DFT code's and VASP's mean charges of an element differed by 0.01 e in the median, and by about 0.3 e at most, in perchlorates, where our DFT code's match a calculation with all the electrons."}, "notes": ["Sites are numbered by element in the order of the structure's list, and are given only where an element's atoms differ by 0.05 e or more.", "A Bader charge is not an oxidation state: in a salt it's usually smaller, and in an alloy it also counts how the atoms share the space.", "Our own script averages the atoms' charges, and gives any maximum of the density on a bond between two like atoms of a non-metal or metalloid to those atoms.", "The remaining notes are on the crystal's structure and ground state.", "r²SCAN puts Cu's and Ag's filled d levels too high, so such a compound's gap is typically 0.6 to 1.1 eV too narrow, and can close."], "values": {"mean_charges_e": {"Ag": 0.42, "Al": 2.34, "S": -1.2}, "charges_of_unlike_sites_e": {"Ag1": 0.38, "Ag2": 0.44, "Ag3": 0.43, "S1": -1.37, "S2": -1.08, "S3": -1.14}, "mean_basin_volumes_Å3": {"Ag": 19.6, "Al": 5.2, "S": 26.3}}, "structure": {"cell": {"a": 6.446, "b": 6.67, "c": 13.316, "beta": 92.47}, "sites": [["Ag", "4e", 0.0394, 0.1137, 0.1925], ["Ag", "4e", 0.3172, 0.0553, 0.917], ["Ag", "4e", 0.3456, 0.678, 0.7972], ["Al", "4e", 0.145, 0.5952, 0.0791], ["S", "4e", 0.2104, 0.0606, 0.4316], ["S", "4e", 0.2642, 0.068, 0.7191], ["S", "4e", 0.2673, 0.5948, 0.5863]], "relaxed_in": "r²SCAN", "starting_structure": "a calculated one from the Alexandria database"}, "ground_state": {"method": "r²SCAN", "program": "our DFT code", "energy_above_hull_meV_per_atom": 41, "magnetic_order": "none"}, "run_times": {"this_property": ["Our DFT code, r²SCAN single point with Bader charges (28 atoms, 64 k-points): 23 s on 16 vCPUs (AMD EPYC)."]}}